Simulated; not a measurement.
{"material": "amorphous In₅₆Al₂₃Sn₁₄Zn₇ oxide", "family": "amorphous oxide semiconductors", "design": {"base": "In", "second": "Zn", "second_percent": 7, "third": "Sn", "third_percent": 14, "fourth": "Al", "fourth_percent": 23}, "nominal_atomic_percent": {"Al": 9.07, "In": 22.09, "O": 60.55, "Sn": 5.52, "Zn": 2.76}, "method": "One cell of this glass, which learned potentials quenched from the melt and DFT then relaxed. One cell's values scatter about the glass's. Springs kept the hot anions from pairing. So fast a quench leaves more disorder than a real glass has, and the composition may really crystallise or unmix. VASP then calculated the cells in r²SCAN+rVV10 at one k-point, without spin. A cell counts as relaxed if no force is over 0.15 eV/Å. A learned potential proposes how the ions follow a strain or a field, and directions in which it slides are pinned. That can leave one cell's modulus a fifth too high. The moduli are Voigt's averages, an upper bound. Neighbours are counted within 1.32 times the cation's usual distance to its three nearest anions, and their means are over the cations. The mean bond length averages each kind of bond's median. The formation energy is from the elements' crystals and molecules, whose runs had their own cutoff and k-meshes, with no correction. The electrons' responses are plain r²SCAN's. ε∞ is from our DFT code, by perturbation theory on a 3×3×3 mesh, with the cells as VASP had relaxed them. The ions' part of κ is VASP's, with Born charges from a finite field at one k-point. The spectrum is VASP's, of independent electrons on a 3×3×3 mesh, with the empty bands raised by HSE06's shift. Tauc's line is fitted where α is 30,000 to 200,000 per cm, and no gap is given where it ends well below the cells' lowest transitions. The index is at 633 nm, from our DFT code's ε∞, with that spectrum's dispersion.", "check_against_measurements": {"summary": "Against measurements on dense films and bulk glasses of oxides and oxynitrides, this method's mean error, and its root-mean-square error in a change, were: density 1% low and 5% (45 cases); Young's modulus 18% low and 21% (29 cases); index 1% high and 3% (34 cases); dielectric constant κ 3% low and 37% (76 cases); Tauc gap 13% low and 23% (31 cases, and 1 with no value). Over amorphous materials of all sorts, they were 1% high and 2% for 50 bond lengths, and 1% high and 13% for 53 coordination numbers. No formation energy or thermal conductivity was compared. Those cases had ε∞ from VASP's finite field at one k-point, so the index and κ with our DFT code's ε∞ haven't been compared with measurements.", "properties": {"density": {"bar": "met", "least_change_taken_as_resolved": "12%"}, "Young's modulus": {"bar": "missed, with an error in a change of 21% (23% among films), against a bar of 11% and 64% for predicting no change", "least_change_taken_as_resolved": "26%"}, "refractive index": {"bar": "missed, with an error in a change of 4.1% among films, against a bar of 3.5% and 19% for predicting no change", "least_change_taken_as_resolved": "7%"}, "dielectric constant κ": {"bar": "missed, with an error in a change of 37% (45% among films), against a bar of 15% and 90% for predicting no change", "least_change_taken_as_resolved": "57%"}, "mean bond length": {"bar": "missed, with an error in a change of 2.7% among films, against a bar of 2% and 22% for predicting no change", "least_change_taken_as_resolved": "4%"}, "mean coordination number": {"bar": "missed, with an error in a change of 13% (15% among films), against a bar of 10% and 69% for predicting no change", "least_change_taken_as_resolved": "17%"}}}, "atoms_in_the_cell": {"Al": 10, "In": 22, "O": 61, "Sn": 5, "Zn": 3}, "density_g_per_cm3": 5.966, "youngs_modulus_gpa": 108.296, "mean_coordination": 5.275, "mean_bond_length_angstrom": 2.052, "formation_energy_ev_per_atom": -2.101, "static_dielectric_constant": 13.912, "refractive_index": 2.049, "bulk_modulus_gpa": 116.502, "shear_modulus_gpa": 40.256, "electronic_dielectric_constant": 4.015, "hse06_gap_between_levels_at_gamma_ev": 2.593, "failures": [], "structure_from_the_learned_potential": {"cubic_cell_side_angstrom": 10.846, "positions_angstrom": {"Al": [[6.735, 4.228, 4.41], [3.602, 2.386, 0.966], [7.345, 3.45, 7.581], [7.563, 10.174, 5.31], [0.231, 3.379, 4.944], [5.03, 5.22, 8.139], [1.463, 9.086, 7.414], [8.288, 8.598, 0.471], [9.257, 3.133, 2.266], [6.636, 2.94, 1.666]], "In": [[0.193, 6.854, 5.08], [5.296, 10.498, 1.113], [10.328, 10.744, 4.959], [3.299, 7.74, 1.267], [8.459, 4.633, 10.127], [7.62, 0.101, 9.01], [4.874, 1.432, 3.977], [3.904, 4.804, 3.094], [3.459, 7.109, 6.208], [0.71, 4.863, 1.723], [2.56, 4.245, 6.526], [0.204, 6.893, 9.866], [2.885, 5.444, 10.096], [5.856, 7.991, 9.275], [3.377, 10.209, 9.43], [10.694, 10.551, 10.295], [9.174, 8.33, 7.718], [4.762, 2.238, 8.888], [2.771, 9.492, 3.983], [10.225, 1.871, 7.643], [2.194, 1.219, 6.449], [4.81, 10.09, 6.576]], "O": [[2.096, 7.408, 10.392], [9.046, 3.552, 8.131], [3.36, 3.307, 10.221], [7.635, 3.493, 3.111], [0.371, 4.849, 6.012], [9.479, 1.034, 9.297], [3.296, 8.896, 7.594], [7.144, 7.37, 10.748], [7.092, 8.483, 5.05], [0.323, 7.794, 7.838], [2.078, 3.146, 1.867], [7.477, 8.806, 2.219], [6.856, 4.271, 0.492], [2.968, 5.549, 4.837], [10.174, 2.009, 5.617], [0.919, 4.772, 10.267], [7.417, 4.292, 6.02], [3.694, 0.755, 7.85], [4.474, 8.454, 4.952], [7.276, 10.365, 0.26], [1.934, 2.807, 5.122], [3.54, 0.27, 5.138], [4.87, 3.315, 1.769], [6.248, 1.069, 2.401], [6.661, 4.655, 8.614], [5.031, 6.604, 2.176], [1.211, 1.17, 0.199], [6.746, 1.892, 8.215], [8.702, 10.191, 6.684], [8.121, 2.087, 1.094], [2.967, 5.764, 7.884], [1.205, 0.134, 3.808], [2.723, 5.669, 1.539], [6.149, 0.331, 5.432], [9.841, 7.479, 0.724], [7.246, 7.675, 7.749], [9.394, 6.098, 8.989], [1.384, 9.893, 9.114], [1.785, 8.871, 2.187], [5.304, 6.317, 6.793], [10.523, 3.845, 3.391], [3.406, 1.014, 2.238], [4.528, 9.219, 2.565], [0.743, 10.599, 6.685], [1.726, 8.242, 5.62], [4.842, 6.133, 9.736], [9.683, 4.265, 0.966], [9.179, 6.687, 6.155], [9.763, 9.914, 1.301], [6.604, 6.029, 4.208], [8.467, 0.064, 4.004], [0.349, 6.49, 3.04], [4.437, 8.951, 10.702], [1.335, 2.602, 7.945], [5.821, 9.943, 8.475], [5.125, 3.482, 4.384], [9.034, 9.215, 9.634], [10.117, 1.519, 2.422], [10.222, 8.716, 4.22], [4.388, 1.034, 10.636], [4.434, 3.667, 7.448]], "Sn": [[1.279, 1.333, 2.24], [10.698, 8.303, 2.34], [8.274, 0.308, 2.036], [7.15, 6.619, 6.065], [6.0, 7.973, 3.385]], "Zn": [[6.026, 5.941, 0.611], [1.384, 2.852, 9.912], [9.843, 5.178, 7.347]]}}, "structure_relaxed_by_dft": {"cubic_cell_side_angstrom": 10.828, "positions_angstrom": {"Al": [[6.724, 4.225, 4.4], [3.598, 2.388, 0.959], [7.339, 3.44, 7.566], [7.549, 10.169, 5.317], [0.226, 3.376, 4.93], [5.001, 5.203, 8.118], [1.459, 9.067, 7.39], [8.275, 8.575, 0.474], [9.242, 3.126, 2.26], [6.623, 2.924, 1.662]], "In": [[0.197, 6.844, 5.082], [5.297, 10.476, 1.104], [10.313, 10.734, 4.936], [3.292, 7.731, 1.26], [8.442, 4.632, 10.11], [7.621, 0.089, 8.977], [4.861, 1.434, 3.97], [3.884, 4.792, 3.092], [3.455, 7.101, 6.197], [0.703, 4.868, 1.71], [2.538, 4.233, 6.523], [0.195, 6.893, 9.847], [2.87, 5.439, 10.08], [5.837, 7.971, 9.261], [3.36, 10.193, 9.421], [10.681, 10.525, 10.286], [9.161, 8.304, 7.709], [4.761, 2.232, 8.873], [2.774, 9.481, 3.969], [10.202, 1.848, 7.628], [2.194, 1.215, 6.434], [4.808, 10.078, 6.572]], "O": [[2.087, 7.413, 10.37], [9.034, 3.537, 8.128], [3.358, 3.309, 10.202], [7.623, 3.483, 3.104], [0.376, 4.837, 6.006], [9.468, 1.028, 9.296], [3.292, 8.879, 7.581], [7.131, 7.347, 10.732], [7.087, 8.479, 5.046], [0.332, 7.763, 7.803], [2.073, 3.148, 1.863], [7.467, 8.79, 2.218], [6.84, 4.253, 0.487], [2.959, 5.536, 4.835], [10.142, 2.01, 5.6], [0.904, 4.77, 10.234], [7.411, 4.29, 6.01], [3.685, 0.752, 7.842], [4.479, 8.431, 4.939], [7.273, 10.337, 0.253], [1.928, 2.797, 5.095], [3.536, 0.265, 5.13], [4.861, 3.314, 1.774], [6.238, 1.076, 2.395], [6.634, 4.638, 8.595], [5.014, 6.596, 2.181], [1.225, 1.154, 0.201], [6.741, 1.882, 8.195], [8.671, 10.197, 6.708], [8.118, 2.078, 1.085], [2.988, 5.748, 7.877], [1.211, 0.133, 3.807], [2.719, 5.659, 1.525], [6.137, 0.348, 5.421], [9.819, 7.454, 0.738], [7.225, 7.677, 7.736], [9.361, 6.102, 8.972], [1.373, 9.873, 9.085], [1.779, 8.874, 2.167], [5.3, 6.298, 6.775], [10.501, 3.848, 3.379], [3.402, 1.016, 2.236], [4.528, 9.215, 2.566], [0.732, 10.583, 6.669], [1.728, 8.241, 5.602], [4.831, 6.12, 9.72], [9.662, 4.258, 0.959], [9.163, 6.669, 6.137], [9.744, 9.89, 1.307], [6.604, 6.025, 4.192], [8.447, 0.072, 4.007], [0.379, 6.486, 3.043], [4.425, 8.935, 10.683], [1.329, 2.597, 7.92], [5.811, 9.931, 8.469], [5.112, 3.483, 4.382], [9.036, 9.181, 9.625], [10.105, 1.513, 2.432], [10.195, 8.702, 4.219], [4.388, 1.041, 10.624], [4.412, 3.643, 7.424]], "Sn": [[1.283, 1.335, 2.245], [10.681, 8.287, 2.345], [8.261, 0.306, 2.035], [7.141, 6.61, 6.056], [5.996, 7.958, 3.383]], "Zn": [[6.002, 5.92, 0.615], [1.377, 2.847, 9.89], [9.826, 5.164, 7.339]]}}, "run_times": ["r²SCAN response to a field in our DFT code, 4 runs (96 to 104 atoms): 25 to 30 s each on one H100."]}